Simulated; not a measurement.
{"formula": "Ti2Cu2AuZn2", "space_group": "R-3m", "property": "relaxed structure and formation energy", "method": {"name": "r²SCAN", "program": "our DFT code", "known_error": "On alloys and other crystals with few anions or none in our tests, it missed measured formation enthalpies by 0.05 eV per atom and volumes by 1.5% on average. Its competing phases and elements may have used any of our builds. Put on one zero, their energies agreed within 0.13 meV per atom in nine of ten, but about one magnetic run in fifty ended in another state."}, "notes": ["A learned potential took the relaxation's first steps, and DFT finished it. No distortion of lower symmetry was looked for, except any that an order of spins or orbitals brings, so the crystal may be unstable against one.", "The values with spin–orbit coupling rest on a further run, with no atom moved and the spins started along c. All the others leave it out. In our tests on six compounds, our DFT code and VASP differed by 0.01 eV per atom on average in the coupling's effect on the formation energy.", "The hull is built from a list of measured and predicted phases of these elements, in the same method. Most of those were relaxed by a learned potential and then loosely by DFT, which in a few left the potential's cell as it was.", "In our tests the cohesive energies of 22 transition metals missed by 0.4 eV per atom on average, and a compound carries its elements' errors in proportion.", "The states at the Fermi level are averaged over about 0.1 eV.", "The formation energy is relative to ω-Ti (lower in r²SCAN than its usual form), fcc Cu, fcc Au and hcp Zn.", "Our list of phases has no other structure of this formula, so none was compared.", "r²SCAN can give a metal moments that are too large, or that the real one lacks, and can choose the wrong order."], "caution": "Some of these results are doubtful; see the notes after them.", "values": {"formation_energy_eV_per_atom": -0.197, "energy_above_hull_meV_per_atom": 84, "cohesive_energy_eV_per_atom": 3.56, "band_gap_eV": 0.0, "states_at_fermi_level_per_eV_per_atom": 0.33, "unenhanced_sommerfeld_coefficient_mJ_per_K2_per_mol_of_atoms": 0.77, "density_g_per_cm3": 9.16, "volume_Å3_per_atom": 14.26, "magnetic_order": "antiferromagnetic", "kind_of_order_is_decided_in_this_method": true, "net_moment_μB_per_formula_unit": 0.0, "formation_energy_with_spin_orbit_eV_per_atom": -0.207, "band_gap_with_spin_orbit_eV": 0.0, "states_at_fermi_level_with_spin_orbit_per_eV_per_atom": 0.33, "dimensions_of_bonding": 3, "is_polar": false, "nearest_neighbours_Å": {"Cu–Zn": 2.47, "Ti–Ti": 2.5, "Au–Zn": 2.64}, "neighbours": {"Ti": "1 Ti at 2.50 Å, 4 Zn (3 at 2.67 and 1 at 2.75 Å), 6 Cu (3 at 2.68 and 3 at 2.90 Å) and 3 Au at 3.11 Å", "Cu": "1 Zn at 2.47 Å, 3 Cu at 2.53 Å, 6 Ti (3 at 2.68 and 3 at 2.90 Å) and 1 Au at 2.87 Å", "Au": "6 Zn at 2.64 Å, 2 Cu at 2.87 Å and 6 Ti at 3.11 Å", "Zn": "1 Cu at 2.47 Å, 3 Au at 2.64 Å, 4 Ti (3 at 2.67 and 1 at 2.75 Å) and 3 Zn at 3.05 Å"}, "lowest_mixture_of_other_formulas": [{"formula": "TiCu2Zn", "space_group": "Fm-3m", "share_of_atoms": 0.571, "formation_energy_eV_per_atom": -0.19, "structure_is_from": "the Materials Project"}, {"formula": "TiAuZn", "space_group": "P6_3/mmc", "share_of_atoms": 0.429, "formation_energy_eV_per_atom": -0.401, "structure_is_by_analogy": true}], "energy_above_that_mixture_meV_per_atom": 84}, "structure": {"cell": {"a": 4.3, "c": 18.699}, "sites": [["Ti", "6c", 0, 0, 0.4332], ["Cu", "6c", 0, 0, 0.1536], ["Au", "3a", 0, 0, 0], ["Zn", "6c", 0, 0, 0.286]], "relaxed_in": "r²SCAN", "before_relaxation": {"source": "a calculated one from the Alexandria database", "space_group": "R-3m", "cell": {"a": 4.349, "c": 18.886}, "sites": [["Ti", "6c", 0, 0, 0.4333], ["Cu", "6c", 0, 0, 0.1531], ["Au", "3a", 0, 0, 0], ["Zn", "6c", 0, 0, 0.2858]]}}, "notes_on_the_results": {"notes": ["In its magnetic order, a distortion strains the crystal by up to 0.3%, which is averaged out in the structure that is given."]}, "run_times": {"relaxation_and_ground_state": ["The learned potential PET-MAD, first guess at the structure, which DFT may not use (7 atoms): 10 s on 4 vCPUs (Intel Xeon).", "Our DFT code, r²SCAN single point, 6 runs: from 10 s (7 atoms, 320 k-points, light settings) to 34 s (14 atoms, 169 k-points, spin-polarised, light settings) on 4 vCPUs (Intel Xeon), summing to 1.7 min.", "Our DFT code, r²SCAN single point, 7 runs (spin-polarised): from 7 s (14 atoms, 196 k-points, light settings) to 60 s (14 atoms, 800 k-points) on 16 vCPUs, summing to 3.1 min.", "Our DFT code, r²SCAN relaxation, 2 runs (spin-polarised): 7 s (7 atoms, 392 k-points, 6 steps) and 64 s (14 atoms, 800 k-points, 5 steps) on 16 vCPUs (AMD EPYC).", "Our DFT code, r²SCAN single point, 2 runs (spin-polarised, light settings): 57 s (14 atoms, 169 k-points) and 2.8 min (7 atoms, 320 k-points) on 4 vCPUs (Intel Xeon).", "Our DFT code, r²SCAN single point (14 atoms, 160 k-points, spin-polarised, light settings): 24 s on 16 vCPUs (AMD EPYC).", "Our DFT code, r²SCAN single point with band energies (14 atoms, 800 k-points, bands at 320 k-points, spin-polarised): 2.8 min on 16 vCPUs (Intel Xeon).", "Our DFT code, r²SCAN single point with density of states (14 atoms, 108 k-points, 864-point k-mesh for the density of states, spin-polarised): 42 s on 16 vCPUs (Intel Xeon).", "Our DFT code, r²SCAN+SOC single point with density of states (14 atoms, 108 k-points, 864-point k-mesh for the density of states): 2.8 min on 16 vCPUs (Intel Xeon).", "Together these used 3.3 vCPU-hours."]}}